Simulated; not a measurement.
{"formula": "TiPd", "space_group": "Pmma", "property": "surface energy and work function", "of": {"face": "(1 0 1)", "terminations": ["half a plane of Pd, with Pd at 0.45 Å beneath it as cut", "half a plane of Pd, with Ti at 1.24 Å beneath it as cut"]}, "method": {"name": "r²SCAN on a slab", "program": "dft", "known_error": "In our r²SCAN tests on four faces of Fe and Ni, work functions were 0.25 to 1.0 eV too low, and Fe's mean surface energy matched measurement; other magnets' are untested."}, "notes": ["The slab was started in the crystal's magnetic order, and no other was tried at the face.", "The surface stress is rough: in our test on one face of a metal, it went from 0.8 to 1.9 N/m with the mesh and the thickness.", "The moments are sizes, for each element's outermost atoms, however deep those lie. Each is within a sphere whose radius is about 0.4 of its atom's shortest bond, so a change in that bond at the face changes the value by that alone.", "The cut leaves half of one plane on each side, and a face that ends in a whole plane can have very different values.", "The cut breaks 42.5 Ti–Pd (2.73 to 2.86 Å), 5.3 Pd–Pd (2.87 Å) and 5.3 Ti–Ti (2.93 Å) bonds per nm², for the two new faces together.", "The slab's two sides differ, so its energy and stress are their means, and any pair of numbers is in the order of the terminations.", "The slab is bare and stoichiometric. A learned potential (PET-OMat) chose its cut and starting positions, from which r²SCAN relaxed it, with its middle held. A reconstruction may have been missed, and no other thickness was tried.", "The remaining notes are on the crystal's structure and ground state.", "A real form can lie above another if it is made at high pressure or temperature. DFT can also misrank two forms, as r²SCAN puts rutile above anatase, and hcp Co above bcc."], "caution": "The crystal's structure or ground state is in some doubt; see the notes after the results.", "structure": {"cell": {"a": 4.505, "b": 2.838, "c": 4.86}, "sites": [["Ti", "2e", 0.25, 0, 0.193], ["Pd", "2f", 0.25, 0.5, 0.6823]], "relaxed_in": "r²SCAN", "starting_structure": "a calculated one from the Materials Project", "slab": {"atoms": 32, "thickness_A": 13.2, "surface_cell": {"a": 2.84, "b": 13.25, "gamma": 90.0}}}, "values": {"mean_surface_energy_J_per_m2": 2.0, "work_function_eV": [4.35, 4.03], "mean_tensile_surface_stress_averaged_over_directions_N_per_m": 0.8, "outer_atoms_move_out_from_slab_middle_A": [{"Pd": -0.27}, {"Pd": -0.07}], "moment_within_spheres_of_topmost_atoms_μB": [{"Ti": {"least": 0.33, "greatest": 0.97}}, {"Ti": 1.07}], "their_moment_within_spheres_in_the_crystal_μB": [{"Ti": 0.7}, {"Ti": 0.7}]}, "ground_state": {"method": "r²SCAN", "program": "dft", "energy_above_hull_meV_per_atom": 6, "magnetic_order": "antiferromagnetic", "kind_of_order_is_decided_in_this_method": false}, "notes_on_the_results": {"notes": ["Another cut of this face gives 1.94 J/m², as the mean of its two sides.", "The remaining notes are on the crystal's structure and ground state.", "The crystal's relaxation began in space group Pm-3m with 2 atoms in the primitive cell, and didn't keep that symmetry.", "The crystal lies 6 meV per atom above another structure of this formula, one built by analogy in space group P31m.", "The magnetic order is undecided, since the lowest states are too close to rank with confidence. DFT often gives a metal weak moments that the real one lacks, so this one's may not be real.", "Against the structure on which the magnetic orders were first compared, the lowest one's relaxation strains the crystal by up to 10.9% and shifts atoms by up to 0.30 Å."]}, "run_times": {"this_property": ["The learned potential PET-OMat, first guess at the structure, which DFT may not use (8 atoms): 9 s on 4 vCPUs (AMD EPYC).", "The learned potential PET-OMat, screening and relaxations of candidate slabs, 3 runs (at most 96 atoms): from 31 s (1 face) to 1.8 min (12 faces) on 16 vCPUs (AMD EPYC), summing to 3.1 min.", "r²SCAN relaxation in a fixed cell, 5 runs (spin-polarised, cell with vacuum): from 32 s (16 atoms, 104 k-points, 4 steps) to 2.3 min (32 atoms, 39 k-points, 4 steps) on 16 vCPUs (AMD EPYC), summing to 5.8 min.", "r²SCAN single point, 8 runs (spin-polarised): from 19 s (8 atoms, 2,000 k-points) to 2.2 min (32 atoms, 100 k-points, cell with vacuum) on 16 vCPUs, summing to 8.2 min.", "Together these used 4.6 vCPU-hours.", "These runs were for 5 cuts of its faces together."]}}